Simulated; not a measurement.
{"formula": "AuGe3Te4", "space_group": "Imm2", "property": "electric field gradients and quadrupole couplings", "method": {"name": "r²SCAN+rVV10", "program": "dft", "known_error": "In our tests on 74 crystals, 83 quadrupole couplings of various elements lay typically 10% from the measured ones, and within 25% four times in five, though small ones can be far off."}, "notes": ["Spin–orbit coupling is left out, which can move the gradients at and beside Au and Te. In our tests it moved some heavy elements' by next to nothing, and Bi's in Bi₂Se₃ by over half."], "caution": "Some of these results are doubtful; see the notes after them.", "structure": {"cell": {"a": 5.839, "b": 11.759, "c": 5.867}, "sites": [["Au", "2a", 0, 0, 0], ["Ge", "2b", 0, 0.5, 0.0098], ["Ge", "4d", 0, 0.25, 0.513], ["Te", "2a", 0, 0, 0.4959], ["Te", "2b", 0, 0.5, 0.489], ["Te", "4d", 0, 0.2499, 0.9872]], "relaxed_in": "r²SCAN+rVV10", "starting_structure": "a calculated one from the Alexandria database"}, "values": {"sites": null}, "ground_state": {"method": "r²SCAN+rVV10", "program": "dft", "energy_above_hull_meV_per_atom": 59, "magnetic_order": "none"}, "notes_on_the_results": {"notes": ["The gradients are for atoms at rest. Vzz is the tensor's principal value of largest size, in 10²¹ V/m², and η its asymmetry. C_Q is the size of eQVzz/h, for ¹⁹⁷Au, which has spin 3/2 and Q = +547 mb (Stone, IAEA, INDC(NDS)-0833, 2021). A site's number counts its element's sites in the structure's order. None is given as a value, since a gradient at Au didn't settle.", "The gradient at Au didn't settle, since its Vzz of about −0.81 changes by 0.76 on a coarser mesh of k-points.", "Vzz at other sites: Ge1 −1.63, Ge2 +1.14, Te1 +7.18, Te2 +6.89, Te3 +1.79 (with η = 0.85, so of unsure sign). Vzz at Te3 is unsure, since it changes much with the k-points.", "At another element's site that isn't called unsure, a coarser mesh of k-points may change the gradient by up to a quarter, or by 0.04 × 10²¹ V/m² where it is small."]}, "run_times": {"this_property": ["r²SCAN+rVV10 single point with electric field gradients, 2 runs (8 atoms, 800 eV cutoff): 92 s (972 k-points) and 2.2 min (2,000 k-points) on 16 vCPUs (Intel Xeon)."]}}